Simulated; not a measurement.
{"material": "amorphous Al₇₉P₂₁ oxide", "family": "silicate glasses and oxynitrides", "design": {"base": "Al", "second": "P", "second_percent": 21, "third": null, "third_percent": 0, "fourth": null, "fourth_percent": 0, "nitrogen": 0}, "nominal_atomic_percent": {"Al": 29.15, "O": 63.1, "P": 7.75}, "method": "One cell of this glass, which learned potentials quenched from the melt and DFT then relaxed. One cell's values scatter about the glass's. Springs kept the hot anions from pairing. So fast a quench leaves more disorder than a real glass has, and the composition may really crystallise or unmix. VASP then calculated the cells in r²SCAN+rVV10 at one k-point, without spin. A learned potential proposes how the ions follow a strain or a field, and directions in which it slides are pinned. That can leave one cell's modulus a fifth too high. The moduli are Voigt's averages, an upper bound. Neighbours are counted within 1.32 times the cation's usual distance to its three nearest anions, and their means are over the cations. The mean bond length averages each kind of bond's median. The formation energy is from the elements' crystals and molecules, with no correction. The electrons' responses are plain r²SCAN's. The spectrum is of independent electrons on a finer mesh, with the empty bands raised by HSE06's shift. Tauc's line is fitted where α is 30,000 to 200,000 per cm, and no gap is given where it ends well below the cells' lowest transitions. The index is at 633 nm, from ε∞ in a finite field, with that spectrum's dispersion.", "check_against_measurements": {"summary": "Against measurements on dense films and bulk glasses of oxides and oxynitrides, this method's mean error, and its root-mean-square error in a change, were: density 1% low and 5% (45 cases); Young's modulus 18% low and 21% (29 cases); index 1% high and 3% (34 cases); dielectric constant κ 3% low and 37% (76 cases); Tauc gap 13% low and 23% (31 cases, and 1 with no value). Over amorphous materials of all sorts, they were 1% high and 2% for 50 bond lengths, and 1% high and 13% for 53 coordination numbers. No formation energy or thermal conductivity was compared.", "properties": {"density": {"bar": "met", "least_change_taken_as_resolved": "12%"}, "Young's modulus": {"bar": "missed, with an error in a change of 21% (23% among films), against a bar of 11% and 64% for predicting no change", "least_change_taken_as_resolved": "26%"}, "refractive index": {"bar": "missed, with an error in a change of 4.1% among films, against a bar of 3.5% and 19% for predicting no change", "least_change_taken_as_resolved": "7%"}, "dielectric constant κ": {"bar": "missed, with an error in a change of 37% (45% among films), against a bar of 15% and 90% for predicting no change", "least_change_taken_as_resolved": "57%"}, "Tauc gap": {"bar": "missed, with an error in a change of 23%, against a bar of 9% and 39% for predicting no change", "least_change_taken_as_resolved": "26%"}, "mean bond length": {"bar": "missed, with an error in a change of 2.7% among films, against a bar of 2% and 22% for predicting no change", "least_change_taken_as_resolved": "4%"}, "mean coordination number": {"bar": "missed, with an error in a change of 13% (15% among films), against a bar of 10% and 69% for predicting no change", "least_change_taken_as_resolved": "17%"}}}, "atoms_in_the_cell": {"Al": 30, "O": 65, "P": 8}, "density_g_per_cm3": 2.77, "youngs_modulus_gpa": 102.93, "mean_coordination": 4.184, "mean_bond_length_angstrom": 1.736, "formation_energy_ev_per_atom": -3.01, "static_dielectric_constant": 6.711, "refractive_index": 1.588, "tauc_gap_ev": 6.023, "bulk_modulus_gpa": 71.872, "shear_modulus_gpa": 40.803, "electronic_dielectric_constant": 2.49, "hse06_gap_between_levels_at_gamma_ev": 5.483, "failures": [], "structure_from_the_learned_potential": {"cubic_cell_side_angstrom": 10.817, "positions_angstrom": {"Al": [[1.574, 8.126, 8.732], [9.78, 7.51, 10.097], [10.543, 10.231, 3.58], [10.385, 1.445, 9.745], [9.076, 1.556, 3.708], [6.313, 6.678, 4.248], [0.748, 9.678, 0.524], [3.363, 2.698, 6.332], [4.927, 9.473, 4.48], [9.521, 7.263, 4.324], [3.554, 0.202, 10.458], [4.809, 2.719, 1.053], [5.094, 5.122, 6.691], [8.093, 3.282, 1.158], [2.452, 3.506, 3.335], [10.163, 3.916, 6.337], [7.034, 7.393, 7.182], [3.998, 5.34, 0.02], [2.646, 9.36, 2.318], [2.099, 9.06, 5.726], [1.037, 3.948, 0.633], [0.994, 1.291, 5.242], [6.169, 3.497, 9.344], [2.511, 3.005, 9.59], [8.155, 4.597, 3.71], [8.272, 9.831, 8.265], [8.904, 0.529, 0.915], [7.793, 9.635, 5.017], [5.277, 3.56, 3.995], [8.937, 1.352, 6.713]], "O": [[9.021, 4.052, 5.104], [2.918, 3.097, 7.953], [1.606, 7.35, 5.616], [6.635, 10.353, 8.628], [3.263, 8.108, 8.974], [1.346, 3.177, 2.1], [0.745, 2.805, 10.087], [2.468, 4.558, 10.517], [6.269, 2.211, 4.518], [4.01, 10.0, 3.092], [6.508, 2.604, 1.319], [9.445, 7.358, 1.015], [10.023, 6.865, 5.968], [4.131, 3.096, 2.702], [4.698, 1.509, 6.364], [4.358, 4.029, 5.482], [7.185, 1.691, 6.786], [8.701, 5.048, 1.773], [7.747, 4.26, 9.847], [2.227, 2.587, 4.874], [6.484, 8.539, 4.3], [1.563, 9.486, 7.515], [0.96, 0.655, 8.868], [4.557, 6.896, 3.833], [10.513, 2.155, 6.356], [0.608, 8.324, 10.178], [2.549, 7.609, 2.544], [8.066, 6.43, 4.003], [5.014, 3.967, 10.604], [0.797, 9.573, 2.294], [0.783, 6.843, 7.906], [4.819, 6.505, 9.885], [2.509, 9.976, 0.574], [9.357, 8.985, 4.223], [8.99, 0.16, 2.58], [8.507, 2.959, 2.887], [2.618, 5.288, 3.54], [3.928, 6.187, 7.543], [9.68, 5.822, 9.609], [4.096, 5.898, 1.634], [1.031, 10.198, 4.915], [10.449, 6.402, 3.091], [6.364, 4.843, 3.642], [0.207, 5.442, 0.906], [8.708, 0.475, 5.167], [5.645, 7.962, 8.108], [9.219, 0.59, 8.291], [10.802, 1.253, 3.804], [5.189, 10.581, 10.693], [7.572, 10.746, 0.036], [2.153, 0.901, 6.646], [3.773, 9.164, 5.708], [7.829, 6.075, 8.035], [8.852, 8.559, 9.194], [3.46, 1.923, 0.003], [9.329, 4.024, 7.922], [6.19, 6.361, 6.002], [5.825, 4.095, 7.821], [9.142, 2.17, 0.222], [3.313, 0.051, 8.712], [6.248, 1.759, 9.595], [0.775, 4.981, 6.26], [7.901, 8.921, 6.701], [6.18, 10.696, 5.267], [10.383, 0.031, 0.087]], "P": [[2.016, 0.141, 7.946], [9.903, 6.064, 1.705], [3.436, 6.415, 2.915], [4.432, 7.195, 8.582], [0.624, 6.496, 6.416], [6.41, 0.279, 9.929], [6.078, 1.359, 5.782], [8.628, 5.061, 8.822]]}}, "structure_relaxed_by_dft": {"cubic_cell_side_angstrom": 10.793, "positions_angstrom": {"Al": [[1.575, 8.102, 8.717], [9.764, 7.485, 10.079], [10.516, 10.218, 3.572], [10.366, 1.441, 9.717], [9.061, 1.574, 3.704], [6.299, 6.664, 4.232], [0.744, 9.647, 0.529], [3.344, 2.687, 6.317], [4.92, 9.456, 4.476], [9.501, 7.252, 4.33], [3.546, 0.188, 10.432], [4.785, 2.711, 1.046], [5.084, 5.103, 6.671], [8.073, 3.292, 1.128], [2.426, 3.496, 3.322], [10.147, 3.896, 6.32], [7.026, 7.377, 7.161], [3.99, 5.338, 0.02], [2.643, 9.342, 2.311], [2.096, 9.035, 5.71], [1.019, 3.956, 0.618], [0.992, 1.28, 5.238], [6.142, 3.47, 9.316], [2.508, 3.008, 9.568], [8.137, 4.578, 3.689], [8.265, 9.806, 8.246], [8.89, 0.539, 0.918], [7.775, 9.623, 5.002], [5.257, 3.555, 3.976], [8.913, 1.363, 6.703]], "O": [[9.004, 3.996, 5.077], [2.907, 3.101, 7.932], [1.599, 7.331, 5.595], [6.627, 10.314, 8.612], [3.263, 8.087, 8.954], [1.309, 3.188, 2.091], [0.739, 2.808, 10.051], [2.456, 4.56, 10.495], [6.244, 2.209, 4.51], [4.0, 9.996, 3.095], [6.486, 2.609, 1.291], [9.417, 7.359, 1.021], [9.999, 6.847, 5.971], [4.106, 3.085, 2.691], [4.678, 1.505, 6.35], [4.344, 4.017, 5.463], [7.161, 1.689, 6.777], [8.7, 5.046, 1.774], [7.719, 4.241, 9.83], [2.218, 2.577, 4.858], [6.471, 8.521, 4.285], [1.561, 9.459, 7.497], [0.97, 0.637, 8.861], [4.544, 6.873, 3.834], [10.501, 2.14, 6.359], [0.612, 8.289, 10.166], [2.543, 7.596, 2.555], [8.054, 6.407, 4.008], [4.977, 3.948, 10.559], [0.799, 9.557, 2.295], [0.8, 6.812, 7.889], [4.826, 6.495, 9.865], [2.506, 9.929, 0.564], [9.336, 8.971, 4.222], [8.975, 0.165, 2.582], [8.471, 2.951, 2.856], [2.607, 5.273, 3.534], [3.929, 6.169, 7.528], [9.653, 5.795, 9.599], [4.084, 5.888, 1.634], [1.019, 10.174, 4.916], [10.432, 6.406, 3.095], [6.345, 4.835, 3.619], [0.219, 5.465, 0.905], [8.684, 0.491, 5.158], [5.64, 7.947, 8.083], [9.199, 0.595, 8.277], [10.782, 1.261, 3.8], [5.18, 10.544, 10.67], [7.56, 10.73, 0.039], [2.15, 0.905, 6.638], [3.77, 9.139, 5.704], [7.8, 6.066, 8.036], [8.844, 8.529, 9.163], [3.441, 1.911, 0.001], [9.294, 4.02, 7.895], [6.182, 6.34, 5.986], [5.824, 4.076, 7.791], [9.126, 2.171, 0.208], [3.32, 0.043, 8.686], [6.227, 1.739, 9.562], [0.775, 4.964, 6.228], [7.888, 8.903, 6.682], [6.166, 10.674, 5.258], [10.36, 0.028, 0.088]], "P": [[2.02, 0.135, 7.929], [9.889, 6.071, 1.71], [3.426, 6.4, 2.914], [4.432, 7.179, 8.564], [0.628, 6.476, 6.402], [6.398, 0.267, 9.908], [6.058, 1.357, 5.773], [8.599, 5.046, 8.807]]}}, "run_times": ["melt and quench on the learned potential PET-MAD-S 1.6 (with VASP's single points, to correct its pressure), 6 runs (103 atoms): 6,043 to 7,873 s each on 4 vCPUs (AMD EPYC).", "r²SCAN+rVV10 relaxation in VASP, 6 runs (103 atoms): 193 to 383 s each on 16 vCPUs (AMD EPYC, Intel Xeon).", "r²SCAN response to a field in VASP, 4 runs (103 atoms): 509 to 1,897 s each on 16 vCPUs (AMD EPYC).", "r²SCAN response to a field in VASP (again, by damped steps, as the Born charges had missed their sum rule) (103 atoms): 1,474 s on 16 vCPUs (AMD EPYC).", "r²SCAN+rVV10 force constants in VASP, 4 runs (103 atoms): 351 to 609 s each on 16 vCPUs (AMD EPYC, Intel Xeon).", "r²SCAN+rVV10 elastic constants in VASP, 6 runs (103 atoms): 583 to 1,097 s each on 16 vCPUs (AMD EPYC, Intel Xeon).", "HSE06 levels in VASP, 4 runs (103 atoms): 101 to 181 s each on 16 vCPUs (AMD EPYC).", "r²SCAN optical spectrum in VASP, 4 runs (103 atoms): 392 to 612 s each on 16 vCPUs (AMD EPYC)."]}